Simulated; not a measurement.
{"formula": "LaRhGeSi", "space_group": "P2_1/m", "property": "band gap", "method": {"name": "HSE06, without phonons or spin–orbit coupling", "program": "dft", "known_error": "In our tests HSE06 closed several narrow gaps, of up to 0.3 eV, and an optical one of 0.75 eV. A zero can also be false where the real crystal has a lower symmetry."}, "values": {"band_gap_eV": 0.0}, "structure": {"cell": {"a": 4.52, "b": 4.197, "c": 8.518, "beta": 101.49}, "sites": [["La", "2e", 0.088, 0.25, 0.1998], ["Rh", "2e", 0.3731, 0.25, 0.6006], ["Ge", "2e", 0.4486, 0.25, 0.9058], ["Si", "2e", 0.8314, 0.25, 0.5098]], "relaxed_in": "r²SCAN", "starting_structure": "a guess, made by putting other elements into another crystal's structure, and relaxing or resizing it with learned potentials"}, "ground_state": {"method": "r²SCAN", "program": "dft", "energy_above_hull_meV_per_atom": 0, "band_gap_eV": 0.0, "magnetic_order": "none"}, "run_times": {"this_property": ["HSE06 single point with band energies (8 atoms, 96 k-points, bands at 15 k-points): 3.7 min on 16 vCPUs (AMD EPYC)."]}}